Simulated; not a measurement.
{"series": "Core levels of the products of the adsorption of trimethylsilyl compounds, Me3SiX, on bare C54-TiSi₂(001)", "what_changes": "the group X", "about": "These values are gathered from the members' own records, and the series may have further members that aren't given here. A pair of members is compared in the methods that have both. The methods disagree on it if two put it in opposite orders, each by more than any stated margin, and it's otherwise too close to tell if one is within that margin. Signs are counted likewise. A percentage is null where the mean size is within the margin. Agreement between methods doesn't show that they're right.", "quantities": [{"quantity": "Si 2p3/2 binding energy from the Fermi level, in eV", "methods_and_checks": ["Plane-wave PAW DFT in VASP 6.6.1, as the difference of total energies with and without a core hole, corrected on a surface for the hole's periodic images. Each functional takes the same structure, which r²SCAN+rVV10 in our DFT code relaxed, mostly from a learned potential's proposal. Each element's binding energies are tied to one measured line, so the functionals' agreement on their size shows little, and it's their changes between members that test them. The runs have a frozen core, and on our test molecules r²SCAN's 2p shifts of Al, Si, P and S were on average 6 to 7% larger than all-electron PySCF's, by up to 0.6 eV, and some metals' were off by as large a share or more. A small shift whose initial- and final-state parts nearly cancel can be off by a larger one. A member with unlike atoms of an element gives the sort that its note names. Unless the quantity names an element, that atom can be of another element from one member to the next, as the one that binds comes first. Outside metals each face has its own zero, its vacuum level, so a change of binding energy between faces includes that of their potentials, and spectra wouldn't show it as it stands. Members can differ in their site and coverage, and their own records have the known errors."], "members": [{"member": "SiHMe3", "note": "2p3/2 of Si in C3H9Si, bonded to 3 C, and to Si of the surface; its sort is unchecked against measurements", "r²SCAN": 100.17, "RPBE": 100.17, "PBEsol": 100.2}, {"member": "SiMe3F", "note": "2p3/2 of Si in C3H9Si, bonded to 3 C, and to Si of the surface; its sort is unchecked against measurements", "r²SCAN": 100.05, "RPBE": 100.05, "PBEsol": 100.08}, {"member": "SiMe3Cl", "note": "2p3/2 of Si in C3H9Si, bonded to 3 C, and to Si of the surface; its sort is unchecked against measurements", "r²SCAN": 100.08, "RPBE": 100.07, "PBEsol": 100.11}, {"member": "SiMe3(OMe)", "note": "2p3/2 of Si in C3H9Si, bonded to 3 C, and to Si and Ti of the surface; its sort is unchecked against measurements", "r²SCAN": 100.09, "RPBE": 100.1, "PBEsol": 100.15}], "agreement": {"margin": 0.1, "all methods": {"on_each_member's_sign": {"agree": 4, "disagree": 0}, "on_each_pair's_order": {"agree": 1, "disagree": 0, "too_close_to_tell": 5}}, "RPBE against r²SCAN": {"on_each_member's_sign": {"agree": 4, "disagree": 0}, "on_each_pair's_order": {"agree": 1, "disagree": 0, "too_close_to_tell": 5}, "mean_difference": 0.0, "mean_absolute_difference_as_percent_of_the_mean_size": 0.0, "mean_absolute_difference_in_changes_between_members_as_percent_of_their_mean_size": null}, "PBEsol against r²SCAN": {"on_each_member's_sign": {"agree": 4, "disagree": 0}, "on_each_pair's_order": {"agree": 1, "disagree": 0, "too_close_to_tell": 5}, "mean_difference": 0.0375, "mean_absolute_difference_as_percent_of_the_mean_size": 0.0, "mean_absolute_difference_in_changes_between_members_as_percent_of_their_mean_size": null}}}, {"quantity": "shift of the named atom's line from the free molecule's, in eV", "methods_and_checks": ["Plane-wave PAW DFT in VASP 6.6.1, as the difference of total energies with and without a core hole, corrected on a surface for the hole's periodic images. Each functional takes the same structure, which r²SCAN+rVV10 in our DFT code relaxed, mostly from a learned potential's proposal. Each element's binding energies are tied to one measured line, so the functionals' agreement on their size shows little, and it's their changes between members that test them. The runs have a frozen core, and on our test molecules r²SCAN's 2p shifts of Al, Si, P and S were on average 6 to 7% larger than all-electron PySCF's, by up to 0.6 eV, and some metals' were off by as large a share or more. A small shift whose initial- and final-state parts nearly cancel can be off by a larger one. A member with unlike atoms of an element gives the sort that its note names. Unless the quantity names an element, that atom can be of another element from one member to the next, as the one that binds comes first. Outside metals each face has its own zero, its vacuum level, so a change of binding energy between faces includes that of their potentials, and spectra wouldn't show it as it stands. Members can differ in their site and coverage, and their own records have the known errors."], "members": [{"member": "SiHMe3", "note": "2p3/2 of Si in C3H9Si, bonded to 3 C, and to Si of the surface; counted from free SiHMe3's Si bonded to H and 3 C; its sort is unchecked against measurements", "r²SCAN": -2.04, "RPBE": -2.09, "PBEsol": -1.95}, {"member": "SiMe3F", "note": "2p3/2 of Si in C3H9Si, bonded to 3 C, and to Si of the surface; counted from free SiMe3F's Si bonded to F and 3 C; its sort is unchecked against measurements", "r²SCAN": -3.25, "RPBE": -3.24, "PBEsol": -3.09}, {"member": "SiMe3Cl", "note": "2p3/2 of Si in C3H9Si, bonded to 3 C, and to Si of the surface; counted from free SiMe3Cl's Si bonded to 3 C and Cl; its sort is unchecked against measurements", "r²SCAN": -3.08, "RPBE": -3.07, "PBEsol": -2.94}, {"member": "SiMe3(OMe)", "note": "2p3/2 of Si in C3H9Si, bonded to 3 C, and to Si and Ti of the surface; counted from free SiMe3(OMe)'s Si bonded to O and 3 C; its sort is unchecked against measurements", "r²SCAN": -2.46, "RPBE": -2.47, "PBEsol": -2.31}], "agreement": {"margin": 0.1, "all methods": {"on_each_member's_sign": {"agree": 4, "disagree": 0}, "on_each_pair's_order": {"agree": 6, "disagree": 0}}, "RPBE against r²SCAN": {"on_each_member's_sign": {"agree": 4, "disagree": 0}, "on_each_pair's_order": {"agree": 6, "disagree": 0}, "mean_difference": -0.01, "mean_absolute_difference_as_percent_of_the_mean_size": 0.7, "mean_absolute_difference_in_changes_between_members_as_percent_of_their_mean_size": 4.7}, "PBEsol against r²SCAN": {"on_each_member's_sign": {"agree": 4, "disagree": 0}, "on_each_pair's_order": {"agree": 6, "disagree": 0}, "mean_difference": 0.135, "mean_absolute_difference_as_percent_of_the_mean_size": 5.0, "mean_absolute_difference_in_changes_between_members_as_percent_of_their_mean_size": 5.2}}}, {"quantity": "C 1s binding energy from the Fermi level, in eV", "methods_and_checks": ["Plane-wave PAW DFT in VASP 6.6.1, as the difference of total energies with and without a core hole, corrected on a surface for the hole's periodic images. Each functional takes the same structure, which r²SCAN+rVV10 in our DFT code relaxed, mostly from a learned potential's proposal. Each element's binding energies are tied to one measured line, so the functionals' agreement on their size shows little, and it's their changes between members that test them. The runs have a frozen core, and on our test molecules r²SCAN's 2p shifts of Al, Si, P and S were on average 6 to 7% larger than all-electron PySCF's, by up to 0.6 eV, and some metals' were off by as large a share or more. A small shift whose initial- and final-state parts nearly cancel can be off by a larger one. A member with unlike atoms of an element gives the sort that its note names. Unless the quantity names an element, that atom can be of another element from one member to the next, as the one that binds comes first. Outside metals each face has its own zero, its vacuum level, so a change of binding energy between faces includes that of their potentials, and spectra wouldn't show it as it stands. Members can differ in their site and coverage, and their own records have the known errors."], "members": [{"member": "SiHMe3", "note": "1s of C in C3H9Si, bonded to 3 H and Si, and to Ti of the surface; its sort is unchecked against measurements", "r²SCAN": 284.62, "RPBE": 284.59, "PBEsol": 284.59}, {"member": "SiMe3F", "note": "1s of C in C3H9Si, bonded to 3 H and Si, and to Ti of the surface; its sort is unchecked against measurements", "r²SCAN": 284.59, "RPBE": 284.56, "PBEsol": 284.57}, {"member": "SiMe3Cl", "note": "1s of C in C3H9Si, bonded to 3 H and Si, and to Ti of the surface; its sort is unchecked against measurements", "r²SCAN": 284.58, "RPBE": 284.55, "PBEsol": 284.56}, {"member": "SiMe3(OMe)", "note": "1s of C in C3H9Si, bonded to 3 H and Si, and to Ti of the surface; its sort is unchecked against measurements", "r²SCAN": 284.49, "RPBE": 284.47, "PBEsol": 284.5}], "agreement": {"margin": 0.1, "all methods": {"on_each_member's_sign": {"agree": 4, "disagree": 0}, "on_each_pair's_order": {"agree": 0, "disagree": 0, "too_close_to_tell": 6}}, "RPBE against r²SCAN": {"on_each_member's_sign": {"agree": 4, "disagree": 0}, "on_each_pair's_order": {"agree": 1, "disagree": 0, "too_close_to_tell": 5}, "mean_difference": -0.0275, "mean_absolute_difference_as_percent_of_the_mean_size": 0.0, "mean_absolute_difference_in_changes_between_members_as_percent_of_their_mean_size": null}, "PBEsol against r²SCAN": {"on_each_member's_sign": {"agree": 4, "disagree": 0}, "on_each_pair's_order": {"agree": 0, "disagree": 0, "too_close_to_tell": 6}, "mean_difference": -0.015, "mean_absolute_difference_as_percent_of_the_mean_size": 0.0, "mean_absolute_difference_in_changes_between_members_as_percent_of_their_mean_size": null}}}, {"quantity": "shift from the substrate's own line, of a surface atom that the species has changed, in eV", "methods_and_checks": ["Plane-wave PAW DFT in VASP 6.6.1, as the difference of total energies with and without a core hole, corrected on a surface for the hole's periodic images. Each functional takes the same structure, which r²SCAN+rVV10 in our DFT code relaxed, mostly from a learned potential's proposal. Each element's binding energies are tied to one measured line, so the functionals' agreement on their size shows little, and it's their changes between members that test them. The runs have a frozen core, and on our test molecules r²SCAN's 2p shifts of Al, Si, P and S were on average 6 to 7% larger than all-electron PySCF's, by up to 0.6 eV, and some metals' were off by as large a share or more. A small shift whose initial- and final-state parts nearly cancel can be off by a larger one. A member with unlike atoms of an element gives the sort that its note names. Unless the quantity names an element, that atom can be of another element from one member to the next, as the one that binds comes first. Outside metals each face has its own zero, its vacuum level, so a change of binding energy between faces includes that of their potentials, and spectra wouldn't show it as it stands. Members can differ in their site and coverage, and their own records have the known errors."], "members": [{"member": "SiHMe3", "note": "2p3/2 of surface Ti bonded to 8 Si, and to C of the species; its sort is unchecked against measurements", "r²SCAN": 0.59, "RPBE": 0.54, "PBEsol": 0.55}, {"member": "SiMe3F", "note": "2p3/2 of surface Ti bonded to 8 Si, and to F of the species; its sort is unchecked against measurements", "r²SCAN": 1.16, "RPBE": 1.08, "PBEsol": 1.08}, {"member": "SiMe3Cl", "note": "2p3/2 of surface Ti bonded to 8 Si, and to Cl of the species; its sort is unchecked against measurements", "r²SCAN": 0.94, "RPBE": 0.87, "PBEsol": 0.87}, {"member": "SiMe3(OMe)", "note": "2p3/2 of surface Ti bonded to 8 Si, and to O of the species; its sort is unchecked against measurements", "r²SCAN": 1.03, "RPBE": 0.97, "PBEsol": 0.97}], "agreement": {"margin": 0.1, "all methods": {"on_each_member's_sign": {"agree": 4, "disagree": 0}, "on_each_pair's_order": {"agree": 5, "disagree": 0, "too_close_to_tell": 1}}, "RPBE against r²SCAN": {"on_each_member's_sign": {"agree": 4, "disagree": 0}, "on_each_pair's_order": {"agree": 5, "disagree": 0, "too_close_to_tell": 1}, "mean_difference": -0.065, "mean_absolute_difference_as_percent_of_the_mean_size": 7.0, "mean_absolute_difference_in_changes_between_members_as_percent_of_their_mean_size": 5.6}, "PBEsol against r²SCAN": {"on_each_member's_sign": {"agree": 4, "disagree": 0}, "on_each_pair's_order": {"agree": 5, "disagree": 0, "too_close_to_tell": 1}, "mean_difference": -0.0625, "mean_absolute_difference_as_percent_of_the_mean_size": 6.7, "mean_absolute_difference_in_changes_between_members_as_percent_of_their_mean_size": 7.2}}}]}